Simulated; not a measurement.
{"material": "amorphous SiO₂", "defect": "In in place of Si", "method": "These results are calculated by density functional theory, in the hybrid HSE06 unless a key names another functional. The film is modelled by 6 periodic cells, with no surface, which were chosen from 12 for a low energy, a wide gap and few dangling bonds. First the learned potential PET-MAD-S 1.6 quenched them from the melt at about 80 K/ps, with springs to keep hot anions from pairing. r²SCAN then aged each by keeping whichever of over 100 local disturbances lowered it, and r²SCAN+rVV10 relaxed it to zero stress. Plain r²SCAN then relaxed its atoms once more. Each site is a random Si atom of a cell. The film only relaxes about the defect, and isn't melted or annealed with it, so an impurity that was there during growth may be bonded otherwise. Our plane-wave PAW DFT code relaxed each charge at fixed volume and spin, first in r²SCAN (500 eV) from distorted starts and from the neighbouring charges' structures, and then in HSE06 (450 eV) from the best of those, at the k-point (¼, ¼, ¼), with Γ too for the band edges. Spin–orbit coupling and zero-point motion are left out. Charged cells have Kumagai and Oba's correction, and vertical levels that of Gake et al., both in our own code, with the film's dielectric constants from perturbation theory in r²SCAN, at Γ in one to three of its cells.", "known_error": "In our tests, mostly on vacancies, H and main-group guests in oxides and nitrides, a site's thermodynamic level in HSE06 moved by 0.05 eV in VASP at the same structures (root mean square), by 0.2 in a cell four times as large, and by 0.2 with 60% more starts, which moved a mean of six sites by 0.1. Most hardly moved, and a few by 1 eV or more. Those starts moved HSE06's vertical levels by 0.4 eV, and formation energies in both HSE06 and r²SCAN by 0.2, apart from two sites in Si₃N₄. Where we compared them, HSE06's gaps of such cells lay from about 1.5 eV under measured ones (SiO₂ and AlN) to about 1 over (Nb₂O₅), so whether a level near an edge is in a real film's gap isn't settled.", "check_against_measurements": "In HSE06, eleven vertical levels in amorphous oxides were 0.9 eV from measured absorption, photoemission and detrapping energies (root mean square), which misses our bar of 0.6, though an absorption also has the attraction that these leave out. The error in a change was 1.2 eV, against 2.1 for predicting none. HSE06's thermodynamic levels in two silicate glasses failed against redox potentials in melts: under 80% of pairs were in order, and changes were worse than predicting none. A melt compensates each charge and these cells don't, and the errors follow the defect's charge, by about 1 eV for each unit.", "warnings": ["Some of these results are doubtful; see the notes after them."], "definitions": "A level is the Fermi level at which two relaxed charges are equal in energy, whatever barrier lies between them. A vertical level keeps the atoms of its first charge, and has no attraction between electron and hole. Each method's edges are its own highest filled and lowest empty levels of the same cell with nothing added. They can be tail states, and they and the film's own traps can lie on the miscoordinated atoms that a fast quench leaves. U is the level at which a charge gains an electron less that at which it loses one. It is given only at sites where every carrier is on or beside the defect, and the spin on the In changes in both steps with no bond between anions made or broken, so its mean needn't be the difference of the mean levels. A carrier counts as spread if under about half of it lies in a sphere of 15 atoms' volume. So small a cell can't hold a shallow, hydrogen-like state. A state with no unpaired electron is spin-restricted. Each method has its own state of each charge, which is the lowest that it found, except that one with a spread carrier has to be 0.7 eV lower to count, and one with a carrier trapped elsewhere 0.5 eV. Charges that weren't tried can be lower, as the film itself can trap further carriers. A bond is any contact within 0.45 Å of the covalent radii's sum that no third atom bridges at over 80°. Formation energies have the Fermi level at the method's own valence edge, and exchange atoms with tetragonal In and Si. They leave out what the glass itself gained, where undoing the defect shows a gain. If the In held all the change, its formal valence would be the charge plus 4.", "charges_tried": ["0", "−1", "−2"], "charges_left_out_as_too_large_for_the_cell": ["−3"], "sites": 6, "levels": [{"charges": "0/−1", "above_valence_edge_in_hse06_ev": {"mean": 1.87, "standard_deviation": 0.12, "sites": 6}, "below_conduction_edge_in_hse06_ev": {"mean": 5.62, "standard_deviation": 0.12, "sites": 6}, "above_valence_edge_by_site_in_hse06_ev": [1.9, 1.93, 1.81, 1.68, 2.02, 1.9], "above_valence_edge_in_r2scan_ev": {"mean": 1.15, "standard_deviation": 0.12, "sites": 6}, "notes_on_hse06": ["At all 6 sites the spin changes on the atoms beside the In, and hardly on the In itself."]}, {"charges": "−1/−2", "above_valence_edge_in_hse06_ev": {"mean": 7.83, "standard_deviation": 0.36, "sites": 6}, "below_conduction_edge_in_hse06_ev": {"mean": -0.34, "standard_deviation": 0.38, "sites": 6}, "above_valence_edge_by_site_in_hse06_ev": [7.58, 7.66, 8.27, 8.16, 7.96, 7.34], "above_valence_edge_in_r2scan_ev": {"mean": 6.75, "standard_deviation": 0.37, "sites": 6}, "notes_on_hse06": ["At 5 of the 6 sites it lies above the conduction edge, so charge −2 is at best metastable."]}], "vertical_levels": [{"from_charge": "0", "to_charge": "−1", "above_valence_edge_in_hse06_ev": {"mean": 3.86, "standard_deviation": 0.31, "sites": 6}, "below_conduction_edge_in_hse06_ev": {"mean": 3.64, "standard_deviation": 0.32, "sites": 6}, "above_valence_edge_by_site_in_hse06_ev": [3.61, 4.24, 3.8, 3.45, 4.19, 3.85]}, {"from_charge": "−1", "to_charge": "0", "above_valence_edge_in_hse06_ev": {"mean": 0.71, "standard_deviation": 0.06, "sites": 6}, "below_conduction_edge_in_hse06_ev": {"mean": 6.79, "standard_deviation": 0.04, "sites": 6}, "above_valence_edge_by_site_in_hse06_ev": [0.8, 0.71, 0.67, 0.64, 0.73, 0.68]}, {"from_charge": "−2", "to_charge": "−1", "above_valence_edge_in_hse06_ev": {"mean": 5.75, "standard_deviation": 0.79, "sites": 6}, "below_conduction_edge_in_hse06_ev": {"mean": 1.74, "standard_deviation": 0.8, "sites": 6}, "above_valence_edge_by_site_in_hse06_ev": [5.84, 5.4, 6.44, 6.34, 6.17, 4.34]}], "states_in_hse06": [{"charge": "0", "sites_by_where_its_carriers_lie": {"on or beside the defect": 6}, "sites_where_it_is_the_lowest_of_the_charges_tried_somewhere_in_the_gap": 6, "sites_by_unpaired_electrons": {"1": 6}, "sites_by_element_with_most_spin": {"O": 6}, "spin_on_the_added_In_where_the_state_has_unpaired_electrons": {"mean": -0.01, "standard_deviation": 0.0, "sites": 6}, "bonds_of_the_added_In": {"O": {"mean_number": 4.0, "mean_length_angstrom": 2.03}}, "formation_energy_in_r2scan_ev": {"mean": 7.49, "standard_deviation": 0.41, "sites": 6}}, {"charge": "−1", "sites_where_it_is_the_lowest_of_the_charges_tried_somewhere_in_the_gap": 6, "sites_by_unpaired_electrons": {"0": 6}, "bonds_of_the_added_In": {"O": {"mean_number": 4.0, "mean_length_angstrom": 2.0}}, "formation_energy_in_r2scan_ev": {"mean": 8.65, "standard_deviation": 0.45, "sites": 6}}, {"charge": "−2", "sites_by_where_its_carriers_lie": {"on or beside the defect": 6}, "sites_where_it_is_the_lowest_of_the_charges_tried_somewhere_in_the_gap": 1, "sites_by_unpaired_electrons": {"1": 6}, "sites_by_element_with_most_spin": {"In": 6}, "spin_on_the_added_In_where_the_state_has_unpaired_electrons": {"mean": 0.53, "standard_deviation": 0.04, "sites": 6}, "bonds_of_the_added_In": {"O": {"mean_number": 3.8, "mean_length_angstrom": 2.14}}, "formation_energy_in_r2scan_ev": {"mean": 15.4, "standard_deviation": 0.51, "sites": 6}}], "film": {"cells": 6, "atoms_in_a_cell": {"O": 72, "Si": 36}, "atoms_of_all_its_cells_by_number_of_bonds_in_r2scan": {"O": {"2": 432}, "Si": {"4": 216}}, "density_in_r2scan_rvv10_g_per_cm3": 2.26, "static_dielectric_constant_in_r2scan": 3.8, "electronic_dielectric_constant_in_r2scan": 2.14, "gap_in_hse06_ev": 7.49, "gap_in_r2scan_ev": 6.37, "cells_found_to_trap_one_hole_stably_with_nothing_added_in_hse06": "2 of 6", "cells_found_to_trap_one_electron_stably_with_nothing_added_in_hse06": "1 of 6"}, "notes_on_the_results": {"warnings": ["HSE06 often shares a hole between two O in silica, as at five of our six sites of Al there, where spin resonance finds it on one."]}, "run_times": ["a batch of r²SCAN relaxations in our DFT code, 71 runs (108 atoms): 15 to 781 s each on 16 vCPUs (AMD EPYC, Intel Xeon).", "a batch of r²SCAN single points in our DFT code, 6 runs (108 atoms): 9 to 12 s each on 16 vCPUs (AMD EPYC).", "a batch of HSE06 relaxations in our DFT code, 31 runs (108 atoms): 73 to 1,521 s each on 16 vCPUs (AMD EPYC).", "a batch of HSE06 single points in our DFT code, 12 runs (108 atoms): 28 to 686 s each on 16 vCPUs (AMD EPYC)."]}